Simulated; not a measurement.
{"formula": "Pr2Pd3Ge5", "space_group": "Ibam", "property": "relaxed structure and formation energy", "method": {"name": "r²SCAN", "program": "our DFT code", "known_error": "On compounds of trivalent lanthanides with 4f in the core in our tests, it missed measured volumes by 1.5% and five formation enthalpies by 0.1 eV per atom on average. Its competing phases and elements may have used any of our builds. Put on one zero, their energies agreed within 0.13 meV per atom in nine of ten, but about one magnetic run in fifty ended in another state."}, "notes": ["A learned potential took the relaxation's first steps, and DFT finished it. No distortion of lower symmetry was looked for, except any that an order of spins or orbitals brings, so the crystal may be unstable against one.", "The hull is built from a list of measured and predicted phases of these elements, in the same method. Most of those were relaxed by a learned potential and then loosely by DFT, which in a few left the potential's cell as it was.", "The states at the Fermi level are averaged over about 0.1 eV.", "A label such as Pd1 counts that element's sites, in the structure's order.", "The formation energy is relative to double hcp Pr, fcc Pd (ferromagnetic in r²SCAN, unlike the real metal; the moments lower that metal by about 10 meV per Pd atom) and diamond Ge.", "Our list of phases has no other structure of this formula, so none was compared.", "Pr is calculated as trivalent, with its 4f electrons held in the core, so their moment and levels are left out. Its PAW file is pslibrary's, regenerated with an added f projector that was set by agreement with VASP.", "Holding 4f in the core leaves false steps in formation energy from one lanthanide to the next. The energy above the hull mostly cancels these steps. A frozen 4f shell overstates the lanthanides' contraction."], "values": {"formation_energy_eV_per_atom": -0.781, "energy_above_hull_meV_per_atom": 0, "band_gap_eV": 0.0, "states_at_fermi_level_per_eV_per_atom": 0.3, "unenhanced_sommerfeld_coefficient_mJ_per_K2_per_mol_of_atoms": 0.71, "density_g_per_cm3": 8.32, "volume_Å3_per_atom": 19.24, "magnetic_order_without_4f_moments": "none", "dimensions_of_bonding": 3, "is_polar": false, "nearest_neighbours_Å": {"Pd–Ge": 2.45, "Pr–Ge": 3.09}, "neighbours": {"Pr": "10 Ge at 3.09 to 3.35 Å and 7 Pd at 3.24 to 3.51 Å", "Pd1": "6 Ge (4 at 2.57 and 2 at 2.74 Å), 2 Pd at 3.11 Å and 4 Pr at 3.51 Å", "Pd2": "5 Ge (1 at 2.45, 2 at 2.51 and 2 at 2.55 Å) and 5 Pr at 3.24 to 3.50 Å", "Ge1": "4 Pd at 2.55 Å, 2 Ge at 3.11 Å and 4 Pr at 3.25 Å", "Ge2": "3 Pd (2 at 2.51 and 1 at 2.74 Å), 2 Ge at 2.64 Å and 4 Pr (2 at 3.34 and 2 at 3.35 Å) [3 more Ge at 3.11 to 3.32 Å]", "Ge3": "3 Pd (1 at 2.45 and 2 at 2.57 Å), 2 Ge at 2.64 Å and 4 Pr (1 at 3.09, 1 at 3.29 and 2 at 3.33 Å)"}, "lowest_mixture_of_other_formulas": [{"formula": "PrPd2Ge2", "space_group": "I4/mmm", "share_of_atoms": 0.667, "formation_energy_eV_per_atom": -0.871, "structure_is_from": "the Materials Project"}, {"formula": "Pr2PdGe6", "space_group": "Cmce", "share_of_atoms": 0.3, "formation_energy_eV_per_atom": -0.634, "structure_is_by_analogy": true}, {"formula": "Ge", "share_of_atoms": 0.033}], "energy_above_that_mixture_meV_per_atom": -10}, "structure": {"cell": {"a": 10.199, "b": 12.123, "c": 6.225}, "sites": [["Pr", "8j", 0.2331, 0.3706, 0], ["Pd", "4a", 0, 0, 0.25], ["Pd", "8j", 0.1084, 0.6394, 0], ["Ge", "4b", 0.5, 0, 0.25], ["Ge", "8g", 0, 0.2258, 0.25], ["Ge", "8j", 0.154, 0.1072, 0]], "relaxed_in": "r²SCAN", "before_relaxation": {"source": "a calculated one from the Open Quantum Materials Database", "space_group": "Ibam", "cell": {"a": 10.288, "b": 12.205, "c": 6.246}, "sites": [["Pr", "8j", 0.2325, 0.3707, 0], ["Pd", "4a", 0, 0, 0.25], ["Pd", "8j", 0.1095, 0.6394, 0], ["Ge", "4b", 0.5, 0, 0.25], ["Ge", "8g", 0, 0.2264, 0.25], ["Ge", "8j", 0.1547, 0.1072, 0]]}}, "notes_on_the_results": {"notes": ["The relaxed crystal is itself among the listed phases, one built by analogy with a form of Sm₂Pd₃Ge₅.", "No lower state came from starting with parallel spins."]}, "run_times": {"relaxation_and_ground_state": ["The learned potential PET-OMat, first guess at the structure, which DFT may not use (20 atoms): 12 s on 4 vCPUs (Intel Xeon).", "Our DFT code, r²SCAN single point, 2 runs (20 atoms): 23 s (24 k-points, spin-polarised) and 68 s (96 k-points, light settings) on 4 vCPUs (AMD EPYC).", "Our DFT code, r²SCAN single point, 3 runs (20 atoms): from 10 s (256 k-points) to 12 s (96 k-points, spin-polarised, light settings) on 16 vCPUs, summing to 33 s.", "Our DFT code, r²SCAN relaxation (20 atoms, 96 k-points, 5 steps): 20 s on 16 vCPUs (AMD EPYC).", "Our DFT code, r²SCAN single point with band energies (20 atoms, 144 k-points, bands at 122 k-points): 20 s on 16 vCPUs (AMD EPYC).", "Together these used 26 vCPU-minutes."]}}